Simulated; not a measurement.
{"formula": "MgAm2VO6", "space_group": "C2/m", "property": "relaxed structure and formation energy", "method": {"name": "r²SCAN+U (U = 1 eV on V)", "program": "dft", "known_error": "On oxides and halides with a U in our tests, it missed measured formation enthalpies by 0.03 eV per atom and volumes by 1% on average."}, "notes": ["DFT took every step of the relaxation. No distortion of lower symmetry was looked for, except any that an order of spins or orbitals brings, so the crystal may be unstable against one.", "The values with spin–orbit coupling rest on a further run, with no atom moved and the spins started along c. All the others leave it out. With Pa to Cm we haven't tested the coupling's effect on the formation energy against measurement, and it can differ much between functionals and between programs.", "The hull is built from a list of measured and predicted phases of these elements, in the same method. Most of those were relaxed by a learned potential and then loosely by DFT, which in a few left the potential's cell as it was.", "The energies of the metals with a U, and of O₂, F₂ and Cl₂, each have a shift that is fitted to measured formation enthalpies.", "The density takes Am's mass number as 243.", "A label such as O1 counts that element's sites, in the structure's order.", "Nearly all the compounds of Am from which the hull is built are copies of like elements' compounds, so a missing competing phase is likelier than usual.", "A partly filled 5f shell has several states in r²SCAN, and a calculation can end in one that is up to 0.1 eV per atom above the lowest, with another gap and another ranking of the magnetic orders. In our tests against measurement, r²SCAN bound trivalent americium too weakly, by about 0.8 eV for each Am atom, and tetravalent by 0.4. So it can make americium divalent where it really isn't.", "The moments on americium are the spins alone, without the orbital moment. In trivalent americium, the usual kind, the orbital moment cancels the spin, so americium may really have no moment.", "Americium has no stable isotope, so this crystal is radioactive.", "With spin–orbit coupling a gap in r²SCAN+U is usually too narrow, so it needn't be nearer the real one than the gap without.", "r²SCAN+U can choose the wrong magnetic order, or give one to a crystal that really has none.", "With a U, an order of the d orbitals can distort a crystal far more than it really does."], "caution": "Some of these results are doubtful; see the notes after them.", "values": {"formation_energy_eV_per_atom": -3.036, "energy_above_hull_meV_per_atom": 35, "band_gap_eV": 0.1, "gap_is_direct": false, "least_direct_gap_eV": 0.35, "density_g_per_cm3": 9.42, "volume_Å3_per_atom": 11.59, "magnetic_order": "ferromagnetic", "kind_of_order_is_decided_in_this_method": false, "net_moment_μB_per_formula_unit": 13.0, "formation_energy_with_spin_orbit_eV_per_atom": -3.061, "band_gap_with_spin_orbit_eV": 0.0, "dimensions_of_bonding": 3, "is_polar": false, "nearest_neighbours_Å": {"V–O": 1.87, "Mg–O": 2.03, "Am–O": 2.37}, "neighbours": {"Mg": "6 O (4 at 2.03 and 2 at 2.07 Å) [MgO₆ octahedron, angles 87 to 93°]", "Am": "11 O (5 at 2.37 to 2.41 and 6 at 2.80 to 3.08 Å) [1 more O at 3.20 Å]", "V": "6 O (2 at 1.87 and 4 at 1.96 Å) [VO₆ octahedron, angles 87 to 93°]", "O1": "1 V at 1.87 Å, 1 Mg at 2.07 Å and 3 Am (1 at 2.37 and 2 at 2.80 Å)", "O2": "1 V at 1.96 Å, 1 Mg at 2.03 Å and 4 Am (2 at 2.39 to 2.41 and 2 at 3.07 to 3.08 Å)"}, "shortest_distances_of_other_pairs_Å": {"Mg–Am": 3.28, "Am–V": 3.3, "Am–Am": 3.77, "Mg–V": 3.8}, "lowest_mixture_of_other_formulas": [{"formula": "AmVO3", "space_group": "Pnma", "share_of_atoms": 0.357, "formation_energy_eV_per_atom": -2.972, "structure_is_by_analogy": true}, {"formula": "Am7O12", "space_group": "R-3", "share_of_atoms": 0.271, "formation_energy_eV_per_atom": -3.3, "structure_is_by_analogy": true}, {"formula": "MgO", "space_group": "Fm-3m", "share_of_atoms": 0.2, "formation_energy_eV_per_atom": -3.047, "structure_is_from": "the Materials Project"}, {"formula": "AmVO4", "space_group": "I4_1/amd", "share_of_atoms": 0.171, "formation_energy_eV_per_atom": -2.939, "structure_is_by_analogy": true}], "energy_above_that_mixture_meV_per_atom": 35}, "structure": {"cell": {"a": 9.395, "b": 5.471, "c": 5.568, "beta": 125.91}, "sites": [["Mg", "2a", 0, 0, 0], ["Am", "4i", 0.2504, 0, 0.7678], ["V", "2d", 0, 0.5, 0.5], ["O", "4i", 0.2632, 0, 0.3546], ["O", "8j", 0.0544, 0.2539, 0.7992]], "relaxed_in": "r²SCAN+U (U = 1 eV on V)", "before_relaxation": {"source": "a guess, made by putting other elements into another crystal's structure, with its cell estimated from like compounds, by learned potentials and a fit to DFT's volumes", "space_group": "R-3", "cell": {"a": 5.487, "c": 13.112}, "sites": [["Mg", "3a", 0, 0, 0], ["Am", "6c", 0, 0, 0.251], ["V", "3b", 0, 0, 0.5], ["O", "18f", 0.0156, 0.441, 0.248]]}}, "notes_on_the_results": {"notes": ["The crystal's relaxation began in space group R-3 with 10 atoms in the primitive cell, and didn't keep that symmetry.", "Through its 6 O, Mg shares faces with 6 Am, edges with 2 Am, and corners with 6 V. Through its 11 O, Am shares faces with 3 Mg, 4 Am and 3 V, edges with 1 Mg, 2 Am and 1 V, and corners with 10 Am. Through its 6 O, V shares faces with 6 Am, edges with 2 Am, and corners with 6 Mg.", "The formation energy is relative to hcp Mg, distorted double hcp Am (antiferromagnetic in r²SCAN, unlike the real metal), V's fitted energy and O₂'s fitted energy.", "No other structure of this formula was found to lie lower.", "The magnetic order is undecided, since the lowest states are too close to rank with confidence.", "The gap depends on the order: in r²SCAN+U and on the same k-points, another state, with opposed spins and no net moment, has a gap that is 0.30 eV wider.", "Occupations of the d shells' natural orbitals, out of 1 for each spin, with U = 1 eV on V: V, majority 0.95, 0.37, 0.30, 0.24 × 2 and minority 0.32, 0.29, 0.17 × 2, 0.12.", "The electrons with a U may settle in several states, and this is the lowest that a search found in this cell. The orbitals with a U have less symmetry than the starting structure, and the atoms were free to follow.", "The band gap is indirect, from Γ to the zone-boundary point k = (1, 0, 0). Both edges of the gap belong to the majority spin. The least direct gap within one spin lies at a point near k = (0.85, 0.24, −0.03). r²SCAN puts the filled 5f levels of americium too high and the empty ones too low, so the real gap may be much wider than r²SCAN's, as it was by 1.5 to 2 eV in our tests of three dioxides. Here k is in the reciprocal axes of the conventional cell.", "With spin–orbit coupling it has no gap, as the valence and conduction bands, of both spins together, overlap by at least 0.12 eV."]}, "run_times": {"relaxation_and_ground_state": ["r²SCAN+U single point, 9 runs (10 atoms, spin-polarised): from 15 s (48 k-points, light settings) to 15 min (98 k-points) on 4 vCPUs (Intel Xeon), summing to 42 min.", "r²SCAN+U single point, 18 runs (spin-polarised): from 13 s to 82 s (both of those: 20 atoms, 96 k-points, light settings) on 16 vCPUs, summing to 12 min.", "r²SCAN+U search for the lowest filling of the orbitals, 3 runs (10 atoms, 3×3×3 k-mesh, spin-polarised, light settings): 27 s to 9.1 min each on 4 vCPUs (Intel Xeon), summing to 11 min.", "r²SCAN+U relaxation, 8 runs (spin-polarised): from 50 s (10 atoms, 210 k-points, 5 steps) to 9.7 min (10 atoms, 7×7×7 k-mesh, 14 steps) on 16 vCPUs, summing to 30 min.", "r²SCAN+U single point with band energies, 4 runs (10 atoms, spin-polarised): from 13 s (120 k-points, bands at 19 k-points) to 85 s (392 k-points, bands at 506 k-points) on 16 vCPUs, summing to 3.3 min.", "r²SCAN+U+SOC single point with band energies (10 atoms, 120 k-points, bands at 19 k-points): 2.3 min on 16 vCPUs (Intel Xeon).", "Together these used 16 vCPU-hours."]}}